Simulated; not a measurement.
{"formula": "Zn3P2", "space_group": "P4_2/nmc", "property": "sound speeds, the Debye temperature, and rough estimates of the thermal conductivity", "method": {"name": "Christoffel's equation for sound, starting from the crystal as relaxed in r²SCAN+D3", "program": "dft", "run_in": "r²SCAN+D3", "by_quantity": ["Debye temperature, longitudinal speed of sound, transverse speed of sound: r²SCAN+D3, from the elastic constants"], "in_general": "The elastic constants, from strained cells in the ground state's own method, give the speeds and the Debye temperature. Cahill's model gives the conductivity of a glass, and Slack's formula a rough one for the crystal, with no scattering calculated and the anharmonicity guessed from Poisson's ratio. In our test on 51 measured crystals, with r²SCAN's elastic constants, Slack's was typically off by a factor of 2.6, either way. The ground state's own program gives the stresses. Our own scripts fit the elastic constants to them, and apply the published formulas."}, "values": {"longitudinal_sound_speed_of_a_polycrystal_in_km/s": 5.25, "shear_sound_speed_of_a_polycrystal_in_km/s": 2.91, "Debye_mean_of_the_sound_speeds_in_km/s": 3.22, "highest_sound_speed_in_any_direction_in_km/s": 5.5, "lowest_sound_speed_in_any_direction_in_km/s": 2.52, "acoustic_impedance_of_a_polycrystal_in_MRayl": 25.1, "Debye_temperature_from_the_elastic_constants_in_K": 367, "least_lattice_thermal_conductivity_at_300_K_by_Cahill's_model_in_W/(m_K)": 0.81, "lattice_thermal_conductivity_at_300_K_by_Slack's_formula_in_W/(m_K)": 2.2}, "structure": {"origin_choice": 2, "cell": {"a": 7.978, "c": 11.257}, "sites": [["Zn", "8g", 0.25, 0.0316, 0.1345], ["Zn", "8g", 0.25, 0.5027, 0.3958], ["Zn", "8g", 0.25, 0.532, 0.8577], ["P", "4c", 0.75, 0.25, 0.0026], ["P", "4d", 0.25, 0.25, 0.4956], ["P", "8f", 0.0033, 0.9967, 0.25]], "relaxed_in": "r²SCAN+D3", "starting_structure": "a measured one from the Crystallography Open Database"}, "notes_on_the_results": {"notes": ["Sound, from the elastic constants by the DFT code's r²SCAN+D3: in a polycrystal 5.25 km/s lengthwise and 2.91 in shear, from a bulk modulus of 77.9 GPa, a shear modulus of 40.5 GPa and a density of 4.79 g/cm³. Its acoustic impedance is 25.1 MRayl.", "The three waves' speeds in km/s are 5.49, 3.10 and 2.52 along a; 4.95, 3.10 and 3.10 along c. Over all directions they range from 2.52 to 5.50.", "Debye temperature: 367 K, from a mean speed of 3.22 km/s, which is over the single crystal's directions and weights the slowest waves most.", "Cahill's model gives 0.81 W/(m K) at 300 K for the conductivity that its lattice would have as a glass, which is roughly the least that it could have.", "Slack's formula gives 2.2 W/(m K) at 300 K, for 40 atoms in the primitive cell and a Grüneisen parameter of 1.65, which is only guessed from Poisson's ratio, 0.28. No scattering of phonons was calculated."]}, "run_times": {"this_calculation": ["r²SCAN+D3 relaxation in a fixed cell for the elastic constants, 5 runs (40 atoms, 72 k-points): from 39 s (2 steps) to 4.7 min (8 steps) on 16 vCPUs (AMD EPYC), summing to 13 min.", "r²SCAN+D3 single point for the elastic constants (40 atoms, 72 k-points): 15 s on 16 vCPUs (AMD EPYC).", "Together these used 3.5 vCPU-hours."]}}